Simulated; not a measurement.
{"formula": "ZrBe2", "space_group": "P6/mmm", "property": "relaxed structure and formation energy", "method": {"name": "r²SCAN", "program": "dft", "known_error": "On alloys and other crystals with few anions or none in our tests, it missed measured formation enthalpies by 0.05 eV per atom and volumes by 1.5% on average. Its competing phases and elements may have used one too. Put on one zero, their energies agreed within 0.13 meV per atom in nine of ten, but about one magnetic run in fifty ended in another state."}, "notes": ["A learned potential took the relaxation's first steps, and DFT finished it. No distortion of lower symmetry was looked for, except any that an order of spins or orbitals brings, so the crystal may be unstable against one.", "The hull is built from a list of measured and predicted phases of these elements, in the same method. Most of those were relaxed by a learned potential and then loosely by DFT, which in a few left the potential's cell as it was.", "In our tests the cohesive energies of 22 transition metals missed by 0.4 eV per atom on average, and a compound carries its elements' errors in proportion.", "The states at the Fermi level are averaged over about 0.1 eV.", "The formation energy is relative to ω-Zr (lower in r²SCAN than its usual form) and hcp Be."], "caution": "Some of these results are doubtful; see the notes after them.", "structure": {"cell": {"a": 3.816, "c": 3.247}, "sites": [["Zr", "1a", 0, 0, 0], ["Be", "2d", "1/3", "2/3", 0.5]], "relaxed_in": "r²SCAN", "before_relaxation": {"source": "a calculated one from the Materials Project", "space_group": "P6/mmm", "cell": {"a": 3.823, "c": 3.242}, "sites": [["Zr", "1a", 0, 0, 0], ["Be", "2d", "1/3", "2/3", 0.5]]}}, "values": {"formation_energy_eV_per_atom": -0.186, "energy_above_hull_meV_per_atom": 23, "cohesive_energy_eV_per_atom": 4.62, "band_gap_eV": 0.0, "states_at_fermi_level_per_eV_per_atom": 0.56, "unenhanced_sommerfeld_coefficient_mJ_per_K2_per_mol_of_atoms": 1.32, "density_g_per_cm3": 4.43, "volume_Å3_per_atom": 13.65, "magnetic_order": "none", "dimensions_of_bonding": 3, "is_polar": false, "nearest_neighbours_Å": {"Be–Be": 2.2, "Zr–Be": 2.74}, "neighbours": {"Zr": "12 Be at 2.74 Å and 2 Zr at 3.25 Å", "Be": "3 Be at 2.20 Å and 6 Zr at 2.74 Å"}, "lowest_mixture_of_other_formulas": [{"formula": "ZrBe5", "space_group": "P6/mmm", "share_of_atoms": 0.8, "formation_energy_eV_per_atom": -0.262, "structure_is_from": "the Materials Project"}, {"formula": "Zr", "share_of_atoms": 0.2}], "energy_above_that_mixture_meV_per_atom": 23}, "measured": ["Measured: density 4.429 g/cm³ (X-ray density)."], "notes_on_the_results": {"notes": ["Learned potentials relaxed some other structures of this formula and put them higher, and DFT didn't calculate them, so one may still be lower.", "No lower state came from starting with parallel or opposed spins."]}, "run_times": {"relaxation_and_ground_state": ["r²SCAN single point, 11 runs: from 3 s (3 atoms, 891 k-points, light settings) to 6 s (3 atoms, 891 k-points, spin-polarised, light settings) on 4 vCPUs, summing to 47 s.", "r²SCAN relaxation, 2 runs (3 atoms, 5 steps): 7 s (5,780 k-points) and 10 s (1,100 k-points) on 4 vCPUs.", "r²SCAN single point with band energies (3 atoms, 1,200 k-points, bands at 383 k-points): 6 s on 4 vCPUs (Intel Xeon 6975P-C).", "Together these used 4.7 vCPU-minutes."]}}